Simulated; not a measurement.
{"formula": "AgZnFeF6", "space_group": "P-31c", "property": "magnetic ground state among collinear orders", "method": {"name": "r²SCAN+U (U = 2.5 eV on Fe)", "program": "dft", "known_error": "On oxides and halides with a U in our tests, it told rightly whether a magnet has a net moment or is an antiferromagnet in 158 of 184, missed measured ordered moments by 0.3 μB on average, and gave an order to 10 of 11 that really have none. Its competing phases and elements may have used one too. Put on one zero, their energies agreed within 0.13 meV per atom in nine of ten, but about one magnetic run in fifty ended in another state."}, "notes": ["The moments are spins alone, and a site's is that within a sphere whose radius is about 0.4 of its atom's shortest bond.", "In our tests on five chlorides and bromides, the gap in r²SCAN with a U was up to 1.5 eV too narrow. We have tested no fluoride, whose gap may be several eV too narrow.", "The nearest spins form triangles, whose three spins can't all be opposed. So a non-collinear order, which this search leaves out, may be lower."], "caution": "Some of these results are doubtful; see the notes after them.", "structure": {"cell": {"a": 5.319, "c": 10.102}, "sites": [["Ag", "2b", 0, 0, 0], ["Zn", "2c", "1/3", "2/3", 0.25], ["Fe", "2d", "2/3", "1/3", 0.25], ["F", "12i", 0.0119, 0.3786, 0.6441]], "relaxed_in": "r²SCAN+U (U = 2.5 eV on Fe)", "starting_structure": "a calculated one from the Alexandria database"}, "values": {"magnetic_order": "antiferromagnetic", "kind_of_order_is_decided_in_this_method": true, "net_moment_μB_per_formula_unit": 0.0, "site_moments_μB": {"Fe": [4.08, -4.08], "F": [0.09, -0.09]}, "list_of_orders": [{"order": "the ground state's order (spins opposed in 2/3 of the Fe–Fe pairs at 5.32 Å and 2/3 at 5.91 Å)", "energy_meV_per_magnetic_atom": -1.3}, {"order": "spins opposed in 2/3 of the Fe–Fe pairs at 5.32 Å and half at 5.91 Å", "energy_meV_per_magnetic_atom": -1.2}, {"order": "spins opposed in 2/3 of the Fe–Fe pairs at 5.32 Å and 1/3 at 5.91 Å", "energy_meV_per_magnetic_atom": -1.1}, {"order": "spins opposed in none of the Fe–Fe pairs at 5.32 Å and all at 5.91 Å", "energy_meV_per_magnetic_atom": -1.0}, {"order": "parallel spins", "energy_meV_per_magnetic_atom": 0}]}, "ground_state": {"method": "r²SCAN+U", "program": "dft", "energy_above_hull_meV_per_atom": 31}, "notes_on_the_results": {"notes": ["By their coarse meshes of k-points, the list's energies can be several meV off.", "Spins are opposed in 2/3 of the Fe–Fe pairs at 5.32 Å and in 2/3 at 5.91 Å. The spins form alternating (110) layers, 2.7 Å apart.", "This is the lowest state found from seven collinear starts. The list's distances and energies, per Fe, are from rougher runs with fewer k-points, on the structure relaxed from parallel spins. With the full k-points, and relaxed only where that promised a gain, this state lies 1.3 meV per Fe below parallel spins. Relaxing this order promised next to no gain, so its structure is the one to which the parallel start relaxed. The list leaves out further states, from −0.5 up."]}}